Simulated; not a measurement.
{"formula": "HfZr3Fe4", "space_group": "P4/mmm", "property": "optical response and colour of a metal", "method": {"name": "r²SCAN", "program": "dft", "known_error": "In our tests on 21 metals, its reflectance near 633 nm missed the measured one by 4 percentage points in the median, but by 19 to 28 in copper, TiN and AuAl₂, and in an earlier test by 38 in VN."}, "notes": ["The spectrum is that of independent particles, without local fields or spin–orbit coupling. The free electrons' damping isn't calculated, but taken as 0.1 eV. The transitions between bands are smeared by 0.1 eV, and their lifetimes, which would smooth peaks and dips, are left out.", "A reflectance is a flat surface's at normal incidence, and the colour is that of its mirror reflection in daylight. They and ε are means over polarisations. The film is free-standing and has that mean ε, and the sunlight is AM1.5G. The sphere is far smaller than the wavelength, and a value for a range is a mean over photon energy. The dip is the lowest clear local minimum from 390 to 750 nm, and its place is only rough.", "These are the figures of the magnetic order that is given, and can change much with that order. The plasma energy and colour can be far off if the moments are false.", "The lowest plasmon is taken as the first energy at which ε₁ rises through zero with an ε₂ under 2, or under 5 if that zero is sharp. The strongest peak of energy loss can lie far higher. Over 8 eV ε₁ often grazes zero, so the plasmon can be many eV wide, and another zero could have counted. Its energy hasn't been tested against measurement.", "The remaining notes are on the crystal's structure and ground state.", "r²SCAN puts the magnetic metals Cr, Fe and Co too low in energy beside many of their compounds, so one that has been made can seem unstable, most of all where that element is among its competing phases.", "r²SCAN can give a metal moments that are too large, or that the real one lacks, and can choose the wrong order."], "values": {"unscreened_plasma_energy_of_free_electrons_eV": 3.78, "least_unscreened_plasma_energy_over_polarisations_eV": 3.18, "polarisation_of_plasmon_and_onset": "across c", "lowest_plasmon_eV": 18.29, "interband_onset_eV": null, "reflectance_percent": {"450 nm": 50, "550 nm": 54, "633 nm": 54, "650 nm": 55}, "permittivity_at_633_nm": {"ε1": 3.6, "ε2": 24}, "dip_in_reflectance": {"wavelength_nm": 460, "reflectance_percent": 50}, "interband_ε2": {"0.5 eV": 33, "0.75 eV": 43, "1 eV": 44, "1.25 eV": 36, "1.5 eV": 29, "2 eV": 23, "3 eV": 21, "5 eV": 13}, "colour_CIELAB": {"L*": 78, "a*": 0, "b*": 2, "C*": 2}, "sunlight_absorbed_by_an_opaque_piece_percent": 43, "daylight_through_a_10_nm_film_percent": 20, "width_of_hyperbolic_range_eV": 0.0, "absorption_of_a_small_sphere_in_water_um2_per_um3": {"400 to 700 nm": 11, "700 to 1350 nm": 4.2}, "mean_interband_ε2_from_800_to_2500_nm": 38}, "structure": {"cell": {"a": 3.187, "c": 12.565}, "sites": [["Hf", "1a", 0, 0, 0], ["Zr", "1b", 0, 0, 0.5], ["Zr", "2g", 0, 0, 0.2487], ["Fe", "2h", 0.5, 0.5, 0.1232], ["Fe", "2h", 0.5, 0.5, 0.3744]], "relaxed_in": "r²SCAN", "starting_structure": "a calculated one from the Alexandria database"}, "ground_state": {"method": "r²SCAN", "program": "dft", "energy_above_hull_meV_per_atom": 118, "magnetic_order": "antiferromagnetic"}, "notes_on_the_results": {"notes": ["The free electrons' plasma energy is 3.78 eV (4.0 across c and 3.2 along c). The plasmon is given for light polarised across c, where the crystal conducts best. That polarisation's ε₁ first rises through zero at 0.57 eV, but with an ε₂ of 47 that is too damped to count as a plasmon. The lowest zero that is sharp, or has little loss, is the plasmon at 18.29 eV.", "Up to 8 eV, the mean ε₂ of the transitions between bands has a local peak of 46 at 0.9 eV. For light polarised across c, the ε₂ of the transitions between bands is already over 1 at 0.3 eV, the lowest energy that is looked at, so no onset is given. A clear window, in which it stays under 1 just above the plasmon, is looked for only where the plasmon lies under 5 eV.", "At 633 nm, depending on the polarisation, it reflects 55% across c and 51% along c, a contrast of 4 points.", "The absorption of a small sphere of it in water has no strong, clear peak between 0.5 and 5 eV, but rises to 41 μm² per μm³ by 5 eV. The sphere's plasmon needs ε₁ near −3.5 and a small ε₂.", "From 2.90 eV to 3.35 eV, ε₁ is negative for one polarisation and positive for another, and that is the widest of several such stretches. But to count as hyperbolic it has to be larger in size than ε₂ in both, and no such range is 0.05 eV wide. Within that stretch it comes nearest at 3.27 eV, where ε is 1.5 + 21i across c and −1.7 + 24i along c."]}, "run_times": {"this_property": ["r²SCAN single point with independent-particle optics (8 atoms, 768 k-points, 192-point k-mesh for the optics, 144 bands, k·p interpolation between the k-points, spin-polarised): 3.8 min on 4 vCPUs (AMD EPYC)."]}}